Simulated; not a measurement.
{"formula": "ZrReSi", "space_group": "P-62m", "property": "electric field gradients and quadrupole couplings", "method": {"name": "r²SCAN", "program": "dft", "known_error": "In our tests on 74 crystals, 83 quadrupole couplings of various elements lay typically 10% from the measured ones, and within 25% four times in five, though small ones can be far off."}, "notes": ["The gradients are for atoms at rest. Vzz is the tensor's principal value of largest size. A coupling is the size of eQVzz/h, for the isotope's tabulated quadrupole moment Q (Stone, IAEA, INDC(NDS)-0833, 2021). A site's number counts its element's sites in the structure's order. The gradients are calculated with harder PAW data than usual, which can change the gradients at elements other than Re by about a tenth.", "Spin–orbit coupling is left out, which can move the gradients at and beside Re. In our tests it moved some heavy elements' by next to nothing, and Bi's in Bi₂Se₃ by over half."], "caution": "Some of these results are doubtful; see the notes after them.", "values": {"sites": {"Zr": {"Vzz_1e21_V_per_m2": 5.39, "asymmetry": 0.48, "isotope": "91Zr", "quadrupole_coupling_size_MHz": 22.9, "highest_NQR_line_MHz": 6.6}, "Re": {"Vzz_1e21_V_per_m2": 19.9, "asymmetry": 0.13, "Vzz_axis": "along c", "isotope": "187Re", "quadrupole_coupling_size_MHz": 932, "highest_NQR_line_MHz": 279}, "Si1": {"Vzz_1e21_V_per_m2": -0.2, "asymmetry": 0.0}, "Si2": {"Vzz_1e21_V_per_m2": 1.55, "asymmetry": 0.0}}}, "structure": {"cell": {"a": 6.972, "c": 3.423}, "sites": [["Zr", "3f", 0.4035, 0, 0], ["Re", "3g", 0.7461, 0, 0.5], ["Si", "1a", 0, 0, 0], ["Si", "2d", "1/3", "2/3", 0.5]], "relaxed_in": "r²SCAN", "starting_structure": "a calculated one from the Materials Project"}, "ground_state": {"method": "r²SCAN", "program": "dft", "energy_above_hull_meV_per_atom": 0, "magnetic_order": "none"}, "notes_on_the_results": {"notes": ["By Löwdin's projections, Re's d orbitals hold 6.19 electrons, and dxy + dx²−y² − (dxz + dyz)/2 − dz² is +0.05, with z along the axis of Vzz. These counts move charge from anions to cations, so they compare only between sites with like neighbours, and to about 0.03 electron. A positive imbalance makes Vzz more positive, but uneven p orbitals, which aren't counted, often outweigh it.", "At Zr, Si1 and Si2, a coarser mesh of k-points may change the gradient by up to a quarter, or by 0.04 × 10²¹ V/m² where it is small."]}, "run_times": {"this_property": ["r²SCAN single point with electric field gradients (9 atoms, 3,456 k-points, 800 eV cutoff): 40 s on 16 vCPUs (AMD EPYC).", "r²SCAN single point with electric field gradients (9 atoms, 1,539 k-points, 800 eV cutoff): 72 s on 4 vCPUs (AMD EPYC).", "r²SCAN single point (9 atoms, 735 k-points): 22 s on 4 vCPUs (AMD EPYC).", "Together these used 17 vCPU-minutes."]}}